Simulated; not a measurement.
{"formula": "CaIrSn2", "space_group": "Cmcm", "property": "Mössbauer parameters", "of": {"nucleus": "119Sn"}, "method": {"name": "r²SCAN", "program": "dft", "known_error": "In our tests its isomer shifts missed 27 measured ones by 0.12 mm/s on average, and its splittings were typically a quarter off, and too large for tin(II)."}, "notes": ["The parameters are for atoms at rest. The splitting has the sign of eQVzz, for the excited nucleus's tabulated quadrupole moment Q of −132 mb (Stone, IAEA, INDC(NDS)-0833, 2021).", "The isomer shift is against CaSnO₃ or SnO₂, from the density at the nucleus by a straight line that is fitted to measured shifts. How well it ranks similar crystals hasn't been tested.", "Spin–orbit coupling is left out, which can move the gradients at and beside Ir and Sn. In our tests it moved some heavy elements' by next to nothing, and Bi's in Bi₂Se₃ by over half."], "structure": {"cell": {"a": 4.325, "b": 10.876, "c": 7.566}, "sites": [["Ca", "4c", 0, 0.0673, 0.25], ["Ir", "4c", 0, 0.7884, 0.25], ["Sn", "8f", 0, 0.3549, 0.0467]], "relaxed_in": "r²SCAN", "starting_structure": "a calculated one from the Materials Project"}, "values": {"sites": {"Sn": {"isomer_shift_mm_per_s": 1.75, "quadrupole_splitting_mm_per_s": -1.18, "Vzz_1e21_V_per_m2": 14.1, "asymmetry": 0.26, "Vzz_axis": "at 62° to its shortest bond (to Ir)"}}}, "ground_state": {"method": "r²SCAN", "program": "dft", "energy_above_hull_meV_per_atom": 0, "magnetic_order": "none"}, "notes_on_the_results": {"notes": ["By Löwdin's projections, Sn's valence shell holds 1.39 s and 2.81 p electrons, of which the p orbital along the axis of Vzz holds 0.84 electrons, and the two across it 0.98 each on average. These counts move charge from anions to cations, so they compare only between sites with like neighbours, and to about 0.03 electron. So small an imbalance says little about the gradient. In a few test crystals an s electron was worth about +3.6 mm/s of shift, and a p electron −0.4."]}, "run_times": {"this_property": ["r²SCAN single point with electric field gradients, 2 runs (8 atoms): 6 s (1,080 k-points) and 14 s (2,240 k-points) on 16 vCPUs (AMD EPYC).", "r²SCAN single point (8 atoms, 540 k-points): 15 s on 4 vCPUs (AMD EPYC).", "Together these used 6.3 vCPU-minutes."]}}